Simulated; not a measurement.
{"material": "amorphous In₅₂Zn₄₈ oxide", "nominal_atomic_percent": {"In": 23.01, "O": 55.75, "Zn": 21.24}, "how_its_cells_were_made": "The learned potential PET-MAD-S 1.6 cooled 6 melts of about 100 atoms (starting temperature 2900 to 3500 K) at 63 to 78 K/ps, with its pressure corrected to DFT's, to 45% of their starting temperature, and then to 300 K in a few ps. VASP, in r²SCAN+rVV10 without spin, then relaxed each glass's atoms and volume at 0 K. Springs kept the hot anions from pairing. So fast a quench leaves more disorder than a real glass has, and the composition may really crystallise or unmix.", "cell": "Number 5 of 6. One cell's values scatter about the glass's.", "atoms_in_the_cell": {"In": 24, "O": 58, "Zn": 22}, "structure": {"method": "A learned potential's quench, last relaxed in r²SCAN+rVV10 by our DFT code.", "cubic_cell_side_angstrom": 10.927, "positions_angstrom": {"In": [[3.21, 6.37, 4.71], [7.01, 0.97, 0.34], [8.72, 10.56, 5.51], [6.72, 9.39, 2.24], [0.63, 9.14, 5.04], [6.12, 4.03, 4.02], [5.99, 10.43, 8.38], [0.54, 3.96, 10.88], [3.67, 2.55, 10.03], [3.32, 3.23, 5.04], [3.06, 0.41, 7.12], [10.6, 4.77, 3.5], [8.99, 4.65, 6.3], [1.35, 3.27, 7.9], [8.02, 7.95, 7.3], [3.91, 9.95, 10.86], [4.41, 5.25, 7.58], [8.61, 7.32, 3.98], [2.62, 6.4, 10.3], [4.11, 1.48, 2.34], [9.03, 1.76, 8.66], [2.89, 8.15, 7.53], [5.65, 0.41, 5.12], [7.88, 4.6, 9.45]], "O": [[0.17, 0.32, 1.41], [2.27, 4.36, 9.51], [4.26, 4.86, 3.73], [8.55, 6.04, 7.95], [1.56, 9.85, 6.92], [10.54, 3.48, 1.84], [1.04, 6.04, 0.73], [5.85, 0.39, 1.94], [5.31, 8.56, 0.6], [6.89, 4.11, 1.97], [8.17, 10.1, 0.89], [8.5, 9.4, 3.64], [8.48, 1.53, 2.45], [10.69, 10.44, 9.58], [5.57, 9.49, 4.0], [10.65, 0.02, 4.45], [0.6, 8.56, 3.02], [2.62, 4.85, 6.39], [7.33, 7.02, 5.57], [3.15, 10.59, 1.92], [7.99, 2.71, 10.54], [9.76, 5.09, 10.32], [9.76, 8.94, 6.5], [3.94, 9.71, 8.51], [1.95, 2.12, 6.21], [1.82, 2.28, 0.41], [8.04, 4.31, 4.49], [7.52, 1.29, 5.28], [5.26, 3.99, 6.13], [2.39, 1.49, 8.79], [3.55, 10.78, 5.13], [6.7, 7.26, 2.65], [3.37, 7.74, 3.11], [9.36, 6.22, 2.33], [10.3, 3.21, 4.93], [2.43, 2.64, 3.16], [5.17, 1.07, 7.15], [10.85, 4.76, 7.46], [4.42, 7.17, 6.28], [1.33, 7.23, 8.71], [4.2, 6.82, 8.97], [3.92, 5.74, 0.94], [2.2, 8.7, 0.13], [10.1, 6.15, 5.06], [1.75, 7.51, 5.74], [7.77, 0.25, 9.28], [6.84, 9.71, 6.5], [9.83, 7.87, 10.07], [5.0, 2.19, 4.12], [5.19, 3.79, 9.0], [5.05, 0.68, 10.17], [9.91, 0.9, 6.96], [7.04, 8.59, 9.04], [4.35, 3.06, 1.0], [10.81, 2.55, 9.34], [7.94, 3.33, 7.72], [1.67, 5.4, 3.43], [6.75, 5.83, 10.68]], "Zn": [[5.83, 8.2, 5.39], [0.77, 0.98, 10.32], [0.79, 5.96, 6.27], [9.48, 10.76, 2.39], [8.63, 2.39, 4.14], [0.24, 1.57, 5.46], [10.78, 10.25, 7.7], [1.58, 7.06, 2.35], [5.84, 7.42, 9.99], [7.55, 5.89, 1.59], [5.49, 4.5, 0.51], [3.63, 9.59, 3.62], [8.69, 9.48, 10.08], [10.07, 6.68, 0.61], [8.62, 3.16, 1.45], [3.05, 4.38, 2.18], [6.06, 2.76, 7.43], [4.81, 7.15, 1.95], [10.4, 6.27, 8.8], [1.35, 9.79, 1.73], [0.91, 1.91, 2.19], [0.66, 8.74, 9.91]]}}, "density": {"method": "The volume that VASP's r²SCAN+rVV10 gave after the learned potential's quench.", "known_error": "It was 4% from the measured density (root mean square) in 45 oxide glasses and dense films.", "g_per_cm3": 6.52}, "thermal_conductivity": {"method": "Calculated by the harmonic theory of Allen and Feldman, in r²SCAN+rVV10 without spin, by our plane-wave PAW DFT code. That relaxed the cell's atoms again at its volume, to 0.003 eV/Å, and found its force constants by perturbation theory, at 500 eV and Γ. They were interpolated to 4×4×4 wavevectors, with the long-ranged forces of the Born charges. A mode's diffusivity sums its couplings to the others by the heat flux, and we gave that sum's delta function a Gaussian's standard deviation of 0.94 meV, which is four spacings of the lower half of the modes. The modes have Bose–Einstein statistics, and the structure is frozen at every temperature. Anharmonicity, the long free paths of sound waves, any electrons' heat and a film's interfaces are left out.", "known_error": "It usually reads low, and it failed its check on films. For about 55 bulk oxide glasses at room temperature, it gave a median 0.8 of the measured value, and 0.65 to 1.1 for eight in ten. About a quarter of those were measured as diffusivities, which we multiplied by our own heat capacities. For 19 oxide and nitride films the median was 0.8 too, but that range was 0.5 to 1.6, and it predicted the changes between one laboratory's films no better than assuming none. In–Zn and In–Ga–Zn oxides read 0.45 to 0.75, and no oxide of Hf or Zr could be checked. Other temperatures are nearly unchecked, and the cold values can be much lower still, as Si₃N₄'s was at 100 K.", "at_300_k_w_per_m_k": 0.817, "along_x_y_and_z_at_300_k_w_per_m_k": [0.813, 0.829, 0.809], "by_temperature_w_per_m_k": {"100 K": 0.47, "150 K": 0.613, "200 K": 0.71, "250 K": 0.774, "300 K": 0.817, "400 K": 0.868, "500 K": 0.895, "600 K": 0.911}}, "dielectric_response": {"method": "Perturbation theory in r²SCAN+rVV10 by our DFT code, on a shifted 2×2×2 mesh, with the ions' part from the harmonic modes at Γ. One soft mode can dominate that part in a cell.", "known_error": "These weren't themselves checked against measurements. In 356 oxide cells both constants were a median 2% above those of a method in VASP, whose static constant erred by about 25% against measured oxides. That one was 1.6 to 1.8 times too high for five of nine films with much La or Zr, and only 0.4 to 0.6 of the four highest measured constants, those of Nb₂O₅, SrTa₂O₆, LaLuO₃ and a bismuth borate.", "electronic_dielectric_constant": 4.63, "static_dielectric_constant": 14.7, "mean_born_charges_e": {"In": 3.24, "O": -2.14, "Zn": 2.12}}, "run_times": ["r²SCAN+rVV10 relaxation, perturbation theory with a field and Allen–Feldman sums in our DFT code (104 atoms): 645 s on 16 vCPUs (AMD EPYC)."]}